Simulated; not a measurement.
{"formula": "TlTe2O6", "space_group": "Fd-3m", "property": "relaxed structure and formation energy", "method": {"name": "r²SCAN", "program": "our DFT code", "known_error": "On oxides and halides in our tests, it missed measured formation enthalpies by 0.07 eV per atom and volumes by 1% on average. Its competing phases and elements may have used any of our builds. Put on one zero, their energies agreed within 0.13 meV per atom in nine of ten, but about one magnetic run in fifty ended in another state."}, "notes": ["A learned potential took the relaxation's first steps, and DFT finished it. No distortion of lower symmetry was looked for, except any that an order of spins or orbitals brings, so the crystal may be unstable against one.", "The values with spin–orbit coupling rest on a further run, with no atom moved. All the others leave it out. In our tests on six compounds, our DFT code and VASP differed by 0.01 eV per atom on average in the coupling's effect on the formation energy.", "The hull is built from a list of measured and predicted phases of these elements, in the same method. Most of those were relaxed by a learned potential and then loosely by DFT, which in a few left the potential's cell as it was.", "Without spin–orbit coupling, which lowers free atoms of Tl, Pb, Bi and Po, the cohesive energy is too high.", "The states at the Fermi level are averaged over about 0.1 eV.", "The formation energy is relative to hcp Tl, trigonal Te and O₂ molecules."], "caution": "Some of these results are doubtful; see the notes after them.", "values": {"formation_energy_eV_per_atom": -0.995, "energy_above_hull_meV_per_atom": 24, "cohesive_energy_eV_per_atom": 3.62, "band_gap_eV": 0.0, "states_at_fermi_level_per_eV_per_atom": 0.03, "unenhanced_sommerfeld_coefficient_mJ_per_K2_per_mol_of_atoms": 0.08, "density_g_per_cm3": 6.57, "volume_Å3_per_atom": 15.6, "magnetic_order": "none", "formation_energy_with_spin_orbit_eV_per_atom": -0.956, "band_gap_with_spin_orbit_eV": 0.0, "states_at_fermi_level_with_spin_orbit_per_eV_per_atom": 0.03, "dimensions_of_bonding": 3, "is_polar": false, "nearest_neighbours_Å": {"Te–O": 1.97, "Tl–O": 3.19}, "neighbours": {"Tl": "18 O (6 at 3.19 and 12 at 3.72 Å)", "Te": "6 O at 1.97 Å [TeO₆ octahedron]", "O": "2 Te at 1.97 Å (138° apart) and 3 Tl (1 at 3.19 and 2 at 3.72 Å)"}, "lowest_mixture_of_other_formulas": [{"formula": "TeO2", "space_group": "P4_32_12", "share_of_atoms": 0.5, "formation_energy_eV_per_atom": -1.056, "structure_is_from": "the Materials Project"}, {"formula": "Tl2TeO6", "space_group": "P321", "share_of_atoms": 0.5, "formation_energy_eV_per_atom": -0.948, "structure_is_from": "the Materials Project"}], "energy_above_that_mixture_meV_per_atom": 7}, "structure": {"origin_choice": 2, "cell": {"a": 10.394}, "sites": [["Tl", "8a", 0.125, 0.125, 0.125], ["Te", "16d", 0.5, 0.5, 0.5], ["O", "48f", 0.4317, 0.125, 0.125]], "relaxed_in": "r²SCAN", "before_relaxation": {"source": "a calculated one from the Alexandria database", "space_group": "Fd-3m", "origin_choice": 2, "cell": {"a": 10.512}, "sites": [["Tl", "8a", 0.125, 0.125, 0.125], ["Te", "16d", 0.5, 0.5, 0.5], ["O", "48f", 0.4301, 0.125, 0.125]]}}, "notes_on_the_results": {"notes": ["Through its 18 O, Tl shares faces with 4 Tl and 12 Te, and corners with 12 Tl. Through its 6 O, Te shares faces with 6 Tl, and corners with 6 Te (Te–O–Te 138°).", "The crystal lies 24 meV per atom above another structure of this formula, one built by analogy with a form of KTe₂O₆, in space group C2/m. That structure has a formation energy of −1.019 eV per atom and 14.8 Å³ per atom, and is listed with 36 atoms in its primitive cell. On its own mesh of k-points, that structure's gap is 1.7 eV in r²SCAN.", "The relaxed crystal is itself among the listed phases, one from Alexandria.", "No moments survive from a start with parallel spins.", "It has no gap, as the valence and conduction bands overlap, by at least 0.33 eV.", "With spin–orbit coupling it has no gap, as the valence and conduction bands overlap by at least 0.31 eV. Without it there is none, as they overlap by at least 0.33 eV. The two overlaps come from different k-points, so a change in them needn't all be the coupling's.", "Its bands, in r²SCAN, touch or overlap only slightly, and that functional can close a real gap."]}, "run_times": {"relaxation_and_ground_state": ["The learned potential PET-MAD, first guess at the structure, which DFT may not use (18 atoms): 12 s on 4 vCPUs (AMD EPYC).", "Our DFT code, r²SCAN single point, 3 runs (18 atoms): from 9 s (3×3×3 k-mesh, spin-polarised) to 17 s (4×4×4 k-mesh, spin-polarised, light settings) on 4 vCPUs (Intel Xeon), summing to 36 s.", "Our DFT code, r²SCAN relaxation (18 atoms, 4×4×4 k-mesh, 5 steps): 18 s on 4 vCPUs (Intel Xeon).", "Our DFT code, r²SCAN relaxation, 2 runs (18 atoms, 5×5×5 k-mesh): 5 s (2 steps) and 6 s (3 steps) on 16 vCPUs.", "Our DFT code, r²SCAN single point with band energies, 2 runs (18 atoms, 5×5×5 k-mesh): 12 s (bands at 13 k-points) and 20 s (bands at 33 k-points) on 4 vCPUs (Intel Xeon).", "Our DFT code, r²SCAN single point with band energies (18 atoms, 5×5×5 k-mesh, bands at 109 k-points): 8 s on 16 vCPUs (AMD EPYC).", "Our DFT code, r²SCAN single point with density of states (18 atoms, 4×4×4 k-mesh, 8×8×8 k-mesh for the density of states): 22 s on 4 vCPUs (Intel Xeon).", "Our DFT code, r²SCAN+SOC single point with density of states (18 atoms, 4×4×4 k-mesh, 8×8×8 k-mesh for the density of states): 11 s on 16 vCPUs (AMD EPYC).", "Our DFT code, r²SCAN+SOC single point with band energies (18 atoms, 4×4×4 k-mesh, bands at 8 k-points): 7 s on 16 vCPUs (AMD EPYC).", "Together these used 18 vCPU-minutes."]}}